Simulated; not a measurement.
{"formula": "CaLa2Ta2N6", "space_group": "I4/mmm", "property": "elastic stiffness", "method": {"name": "r²SCAN, from the stresses under strains of about 1% with the atoms relaxed, at 0 K", "program": "dft", "known_error": "In our tests of r²SCAN on semiconductors and insulators without moments, the bulk modulus was typically 6% from the measured one (167 crystals), and the shear modulus 4%, mostly too high (57)."}, "notes": ["The constants are the independent ones, in Voigt's notation, with x along a and y in the plane of a and b.", "The first three moduli are a polycrystal's, as Hill's means of Reuss's and Voigt's bounds, and they give the sound speeds and the Debye temperature. The hydrostatic bulk modulus is a single crystal's, in the limit of zero pressure. The minimum conductivity is Cahill's estimate of what vibrations alone would carry in the same solid fully disordered, at high temperature, and isn't the crystal's.", "An elastically stable crystal can still have unstable vibrations.", "The values leave out spin–orbit coupling."], "caution": "The crystal's structure or ground state is in some doubt; see the notes after the results.", "structure": {"cell": {"a": 4.051, "c": 19.847}, "sites": [["Ca", "2a", 0, 0, 0], ["La", "4e", 0, 0, 0.1781], ["Ta", "4e", 0, 0, 0.4007], ["N", "4e", 0, 0, 0.3041], ["N", "8g", 0, 0.5, 0.0839]], "relaxed_in": "r²SCAN", "starting_structure": "a calculated one, made by putting other elements into a structure from the Materials Project or the Crystallography Open Database and relaxing it with the learned potential PET-OMat"}, "values": {"bulk_modulus_GPa": 146, "shear_modulus_GPa": 76.2, "young_modulus_GPa": 195, "poisson_ratio": 0.28, "elastically_stable": true, "elastic_constants_GPa": {"C11": 276, "C12": 140, "C13": 68.7, "C33": 232, "C44": 50.5, "C66": 143}, "density_g_per_cm3": 7.79, "hydrostatic_bulk_modulus_GPa": 144, "bulk_modulus_bounds_GPa": [144, 149], "shear_modulus_bounds_GPa": [69.9, 82.6], "universal_anisotropy_index": 0.95, "bulk_over_shear_modulus": 1.92, "young_moduli_along_x_y_z_GPa": [200, 200, 209], "linear_compressibilities_along_x_y_z_per_TPa": [1.88, 1.88, 3.2], "longitudinal_sound_speed_km_per_s": 5.64, "transverse_sound_speed_km_per_s": 3.13, "mean_sound_speed_km_per_s": 3.48, "debye_temperature_K": 423, "minimum_lattice_thermal_conductivity_W_per_m_K": 1.1}, "ground_state": {"method": "r²SCAN", "program": "dft", "energy_above_hull_meV_per_atom": 14, "magnetic_order": "none"}, "notes_on_the_results": {"notes": ["The remaining notes are on the crystal's structure and ground state.", "In r²SCAN, a gap as narrow as this crystal's is often half the real one, or less."]}, "run_times": {"this_property": ["r²SCAN relaxation in a fixed cell for the elastic constants, 4 runs (11 atoms, 17×17×17 k-mesh): from 3.5 min (6 steps) to 8.6 min (7 steps) on 16 vCPUs (AMD EPYC), summing to 22 min."]}}